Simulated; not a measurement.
{"defect": "interstitial O", "place": "1.5 Å from the electrode's outer plane at interface 2", "stack": "amorphous Al₂O₃ between W(110) electrodes", "series": ["Interstitial O, in a stack of amorphous Al₂O₃ between W(110) electrodes, by its depth", "Interstitial O at the interface, for amorphous Al₂O₃ between electrodes, by the electrode", "Interstitials at interface 2, in a stack of amorphous Al₂O₃ between W(110) electrodes, by the element"], "model": "The clean cell has 245 atoms and an area of 114 Å², with sides of 10.4 and 11.0 Å. It repeats the electrode and the oxide with no vacuum, so it's a shorted capacitor with two interfaces, whose outer planes of metal are 18.2 Å apart. The electrode is 5 atomic planes of bcc W(110). It has r²SCAN's lattice. The oxide has its exact formula, with no further oxygen for the electrode. So thin a glass lies partly in layers along the electrodes. The learned potential PET-MAD melted the oxide and cooled it over 19 ps to its bulk's density, with springs that kept the electrode whole and the layers from mixing. r²SCAN took the lowest of 3 such stacks, tried 42 local disturbances on it (none of the last round lowered it by over 0.06 eV), and relaxed its atoms and period. It is one model, and a real interface has many structures. A barrier comes from a straight line through the oxide's inner potentials, extended towards the metal, though in a glass they can bend. ", "method": "Plane-wave PAW DFT, with waves that fade out about a cutoff of 510 eV and end at 561, a shifted 2×2×1 k-mesh and 0.2 eV of Gaussian smearing, extrapolated to none. The meta-GGA r²SCAN relaxed all the atoms. The screened hybrid HSE06, the meta-GGA LAK and the GGA PBEsol are single points on its structures. Each functional's last run had a search for lower electronic states, and a free spin unless a note says otherwise. A hybrid gives the oxide the widest gap of these, and is the least suited to the metal. The learned potential PET-MAD tried it in 14 voids of this region, and relaxed 29 more starts around the best. r²SCAN relaxed 5 of the resulting forms. Before r²SCAN's lowest form was chosen, another learned potential relaxed 64 distortions of the best so far, and r²SCAN relaxed 3 of the new forms that it gave. The lattice is the clean stack's. Every formation energy includes r²SCAN's step to a 4×4×1 mesh, which is −0.02 eV. The oxide's band edges are its bulk's in the same functional, lined up by the potential at its inner atoms. A glass's lie in the tails of its bands. The cell is neutral, so any charge on the defect comes from the electrodes, whose Fermi level sets it. Every value is for this cell's 8.8 × 10¹³ defects per cm², with no correction to a lone defect. Inside the oxide that density favours smaller charges, lowers a positive defect's levels and raises a negative one's. No value has vibrations or temperature.", "known_errors": "Against 10 measured barriers for electrons, in stacks with stoichiometric interfaces, HSE06 was 1.34 eV off on average (42% of their size), mostly too low. That failed our check, as it did no better between like cases than predicting no change. Against 8 measured barriers for electrons, in stacks with oxidised interfaces, HSE06 was 0.80 eV off on average (25% of their size), mostly too low. That failed our check, as it did no better between like cases than predicting no change. A defect's shift of the barrier had the measured sign in 9 of 9 cases in HSE06, as a median over sites, though 7 of those medians were under 0.1 eV. No formation energy or size of a shift was checked. Where this model's barriers differ from a real gate's, a defect inside the oxide can take another charge there, and its energy differs by about its charge times that. In r²SCAN, doubling the cell's area (at one k-point) lowered the formation energies of charged defects inside the oxide by 0.07 to 0.21 eV in HfO₂ (four cases, averaging 3.5% of their mean size) and by 0.4 to 0.5 eV in SiO₂ (three, 23%). It moved two in amorphous Al₂O₃ by −0.1 and +0.7 eV, the second of which had rebuilt the small cell's glass, and two at an interface by up to 0.06 eV. A harder search, from other random starts, agreed within 0.02 eV in 22 of 23 sampled cases, and lowered one O vacancy in a glass by 1.4 eV (23%). Both used only PET-MAD. Further starts from another learned potential lowered 5 of 50 cases by over 0.1 eV, by a median of 0.4 eV (19%) and up to 4.8, and the method says whether this case had those. No search annealed, so a lower form can still be missed, above all in a glass.", "notes": ["In HSE06, LAK and r²SCAN the program warned that some Bader basins are unstable, as they can be in a metal, so those atoms' charges are less sure."], "conventions": "A formation energy exchanges atoms with O₂ molecules. Edges and peaks count from the Fermi level, and the near atoms' places from the defect, with z rising through the oxide from interface 1 to 2. The barrier runs from the Fermi level to the oxide's conduction edge. The bands' shift fades towards a far electrode because the two are shorted. The barrier's shift follows that of the bands back to the nearer interface, and a positive one raises the electrode's effective work function. A peak is one in the density of Kohn–Sham states on the oxide's atoms near the defect, between −5 and +2.8 eV, and isn't a charge transition level. An orbital of both spins that lay wholly on those atoms would count as two states.", "formation_energy_eV": {"HSE06": -4.08, "LAK": -4.19, "r²SCAN": -4.34, "PBEsol": -4.31}, "electron_barrier_of_the_clean_interface_eV": {"HSE06": 1.46, "LAK": 1.17, "r²SCAN": 1.12, "PBEsol": 0.73}, "shift_of_that_barrier_eV": {"HSE06": 0.18, "LAK": 0.18, "r²SCAN": 0.18, "PBEsol": 0.16}, "agreement_of_the_functionals": {"formation_energy": "the same sign in all, with a spread of 0.26 eV, or 6% of its mean size", "shift_of_the_barrier": "the same sign in all, with a spread of 0.02 eV, or 11% of its mean size"}, "relaxed_structure": {"r²SCAN": {"bonds_angstrom": {"O246": {"Al197": 1.81, "W15": 2.0, "W11": 2.12}}, "largest_move_of_a_host_atom_angstrom": {"within 5 Å": 0.27, "beyond": 0.11}, "near_atoms_angstrom": {"O246": [0.0, 0.0, 0.0], "Al197": [-1.06, 0.45, -1.4], "W15": [-0.09, -1.37, 1.46], "W11": [-0.49, 1.46, 1.45], "O83": [-2.2, 0.95, 0.16], "O228": [0.59, 1.31, -2.01], "O233": [-2.03, -1.88, 0.26], "W10": [2.22, 0.78, 1.62], "O164": [1.17, -1.45, -2.21], "O81": [-1.48, -1.29, -2.18], "Al146": [2.07, 0.12, -2.4], "Al104": [1.83, 2.56, -1.07], "W8": [-2.94, -0.52, 1.51], "Al185": [2.29, -2.3, -1.08], "O206": [-1.7, 1.96, -2.34], "W14": [2.41, -2.02, 1.62], "Al148": [-1.74, -3.01, -1.15]}}}, "other_minima_without_the_electronic_search": {"r²SCAN": [{"eV_higher": 0.08, "bonded_to": "two Al and two W"}, {"eV_higher": 0.26, "bonded_to": "three W"}, {"eV_higher": 0.29, "bonded_to": "three W and one Al"}, {"eV_higher": 0.4, "bonded_to": "two W and one Al"}, {"eV_higher": 0.44, "bonded_to": "three W and one Al"}]}, "electrons": {"HSE06": {"oxide_edges_nearest_the_defect_in_the_clean_stack_eV": {"valence": -3.98, "conduction": 1.46}, "those_edges_as_the_layer_of_defects_shifts_them_eV": {"valence": -3.85, "conduction": 1.58}, "peaks_that_it_adds_in_that_gap": "none found", "bader_electrons_gained_by_the_electrode": -1.13, "bader_charges": {"O246": -1.39, "Al197": 2.58, "W15": 0.53, "W11": 0.51}, "their_changes_from_the_clean_stack": {"Al197": 0.01, "W15": 0.35, "W11": 0.31}, "spin_on_the_near_atoms_muB": 0.0, "shift_of_the_oxide's_bands_eV_by_distance_from_that_interface": {"4 Å": 0.13, "7 Å": 0.12, "10 Å": 0.08, "12 Å": 0.07, "15 Å": 0.03}}, "LAK": {"oxide_edges_nearest_the_defect_in_the_clean_stack_eV": {"valence": -3.31, "conduction": 1.17}, "those_edges_as_the_layer_of_defects_shifts_them_eV": {"valence": -3.18, "conduction": 1.3}, "peaks_that_it_adds_in_that_gap": "none found", "bader_electrons_gained_by_the_electrode": -1.17, "bader_charges": {"O246": -1.41, "Al197": 2.59, "W15": 0.53, "W11": 0.5}, "their_changes_from_the_clean_stack": {"Al197": 0.01, "W15": 0.36, "W11": 0.31}, "spin_on_the_near_atoms_muB": 0.0, "shift_of_the_oxide's_bands_eV_by_distance_from_that_interface": {"4 Å": 0.13, "7 Å": 0.12, "10 Å": 0.08, "12 Å": 0.07, "15 Å": 0.03}}, "r²SCAN": {"oxide_edges_nearest_the_defect_in_the_clean_stack_eV": {"valence": -3.25, "conduction": 1.12}, "those_edges_as_the_layer_of_defects_shifts_them_eV": {"valence": -3.13, "conduction": 1.25}, "peaks_that_it_adds_in_that_gap": "none found", "bader_electrons_gained_by_the_electrode": -1.12, "bader_charges": {"O246": -1.38, "Al197": 2.59, "W15": 0.52, "W11": 0.5}, "their_changes_from_the_clean_stack": {"Al197": 0.02, "W15": 0.35, "W11": 0.31}, "spin_on_the_near_atoms_muB": 0.0, "shift_of_the_oxide's_bands_eV_by_distance_from_that_interface": {"4 Å": 0.13, "7 Å": 0.12, "10 Å": 0.08, "12 Å": 0.07, "15 Å": 0.03}}, "PBEsol": {"oxide_edges_nearest_the_defect_in_the_clean_stack_eV": {"valence": -2.88, "conduction": 0.73}, "those_edges_as_the_layer_of_defects_shifts_them_eV": {"valence": -2.77, "conduction": 0.84}, "peaks_that_it_adds_in_that_gap": "none found", "bader_electrons_gained_by_the_electrode": -1.06, "bader_charges": {"O246": -1.32, "Al197": 2.53, "W15": 0.51, "W11": 0.48}, "their_changes_from_the_clean_stack": {"Al197": 0.02, "W15": 0.34, "W11": 0.3}, "spin_on_the_near_atoms_muB": 0.0, "shift_of_the_oxide's_bands_eV_by_distance_from_that_interface": {"4 Å": 0.12, "7 Å": 0.1, "10 Å": 0.07, "12 Å": 0.06, "15 Å": 0.02}}}, "run_times": ["survey of an interstitial's places with the learned potential PET-MAD (246 atoms): 145 s on 16 vCPUs (AMD EPYC).", "search of the defect's forms with the learned potential PET-MAD (246 atoms): 310 s on 16 vCPUs (Intel Xeon).", "relaxation with r²SCAN, 9 runs (245 to 246 atoms): 70 to 558 s each on 16 vCPUs (AMD EPYC, Intel Xeon, Intel Xeon 6975P-C).", "single point with r²SCAN, 4 runs (245 to 246 atoms): 230 to 1,411 s each on 32 vCPUs (AMD EPYC, AMD EPYC 9755, Intel Xeon).", "relaxations with a learned potential, and not DFT (246 atoms): 11 s on one shared H100.", "single point with HSE06 (245 atoms): 130 s on one H200.", "single point with HSE06 (246 atoms): 170 s on one H100.", "single point with LAK, 2 runs (245 to 246 atoms): 641 to 1,487 s each on 32 vCPUs (AMD EPYC, AMD EPYC 9755).", "single point with PBEsol, 2 runs (245 to 246 atoms): 184 to 476 s each on 32 vCPUs (AMD EPYC, Intel Xeon)."]}